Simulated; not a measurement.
{"formula": "HfS2", "space_group": "R-3m", "property": "band gap", "method": {"name": "HSE06, without phonons or spin–orbit coupling, but for the values that name the coupling", "program": "dft", "known_error": "In our tests on 150 semiconductors to which it gave 1 to 4 eV, HSE06 missed the measured gap by 0.3 eV on average, and was up to about 1 eV too narrow in ionic ones."}, "notes": ["HSE06's band edges were sought on its k-mesh, at points where the ground state's bands lie at or near their edges, and where its own levels pointed to a narrower gap. So a place that symmetry doesn't fix is usually taken from those bands, and is only rough.", "The change that spin–orbit coupling makes to the gap is from HSE06 made self-consistent with it.", "Coordinates of k are in the reciprocal axes of the conventional cell."], "structure": {"cell": {"a": 3.632, "c": 35.655}, "sites": [["Hf", "6c", 0, 0, 0.0824], ["S", "6c", 0, 0, 0.2106], ["S", "6c", 0, 0, 0.3755]], "relaxed_in": "r²SCAN+rVV10", "starting_structure": "a calculated one from the Alexandria database"}, "values": {"band_gap_eV": 1.81, "gap_type": "indirect", "valence_top_at": "near k = (0.06, 0.06, 0)", "conduction_bottom_at": "zone-boundary point k = (0.5, 0, 0.5)", "least_direct_gap_eV": 2.77, "least_direct_gap_at": "near k = (0.17, 0, 0.05)", "band_gap_with_spin_orbit_eV": 1.81, "least_direct_gap_with_spin_orbit_eV": 2.77}, "measured": ["Measured on HfS2 (P-3m1): band gap 2.02 eV (300 K, transmittance and thermoreflectance).", "Measured on HfS2 (P-3m1): band gap 2.06 eV (20 K, transmittance and thermoreflectance).", "Measured on HfS2 (1T octahedral layered, P-3m1): band gap 1.96 eV."], "ground_state": {"method": "r²SCAN+rVV10", "program": "dft", "energy_above_hull_meV_per_atom": 0, "band_gap_eV": 1.29, "band_gap_with_spin_orbit_eV": 1.29, "magnetic_order": "none"}, "run_times": {"this_property": ["HSE06 single point with band energies, 3 runs (6 atoms): from 9 s (49 k-points, bands at 3 k-points) to 16 s (128 k-points, bands at 2 k-points) on 16 vCPUs (AMD EPYC), summing to 39 s.", "HSE06+SOC single point with band energies (6 atoms, 49 k-points, bands at 3 k-points): 53 s on 16 vCPUs (AMD EPYC).", "Together these used 25 vCPU-minutes."]}}